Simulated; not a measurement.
{"property": "adsorption energy", "adsorbate": "GeH4", "adsorbate_name": "germane", "adsorbate_formula": "H4Ge", "surface": "Ru(0001), with a quarter layer of O in hcp hollows (2×2)", "series": ["Adsorption of the hydrides of Ge, As, Se and Br on Ru(0001), with a quarter layer of O in hcp hollows (2×2), changing the element", "Adsorption of the compounds MH4 on Ru(0001), with a quarter layer of O in hcp hollows (2×2), changing the central atom M", "Adsorption of GeH4 on metals with adsorbed O, changing the metal, with its usual cover of O", "Adsorption of GeH4 on the metals, nitrides and oxides that meet in selective deposition, changing the surface", "Adsorption of GeH4 on Ru(0001), changing how the surface is ended"], "definition": "The energy of the slab with one adsorbate, less those of the relaxed clean slab and the free adsorbate, so that a negative one means binding. It has no zero-point, thermal or spin–orbit term.", "method": "Plane-wave PAW DFT, with a dipole correction and Gaussian smearing of 0.2 eV, extrapolated to none. r²SCAN+rVV10 relaxed the slabs at a cutoff of 570 eV with a shifted 2×2 mesh, and their energies are single points with a shifted 3×3 mesh. rev-vdW-DF2, vdW-DF2 and RPBE each relaxed the lowest structure and its references again, with no search of its own (so a looser form may be lower in it) and with the slab scaled to its own lattice, at 510 eV (570 for vdW-DF2). The free adsorbate is in a box, at Γ with 0.01 eV of smearing. The DFT code's cutoffs are the middle of a smooth edge, and its single points have its search for lower electronic states. The slab's runs have no spin.", "slab": "The slab was cut from the bulk crystal, with 4 atomic layers. The lowest 2 are held at the bulk's places. Its cell has 64 Ru and 4 O, and one adsorbate on one side, which is 0.99 per nm².", "search": "The learned potential PET-MAD with D3 and another learned potential proposed poses from 208 starts and 48 further moves. DFT took a few steps in 21 trials, and went on to relax 8. The search was for the whole molecule, and didn't look for its reactions, whose products may lie much lower. Starts were put in contact, so a barrier may lie between the gas and a structure here.", "known_errors": "This sort of face wasn't checked against measurements. On others r²SCAN+rVV10 mostly bound small adsorbates too strongly, with mean errors of 23% for atoms, radicals and CO on bare metals, 31% for other molecules there and 41% on bare conducting compounds. Against the RPA on its own structures, on Cu, Ru, Mo and TiN, r²SCAN+rVV10 bound molecules more strongly by 0.42 eV on average (44%, in 38 cases), and atoms and radicals by 0.45 eV (12%, in 17). rev-vdW-DF2 did so by 21% and 13%. In 70 random cases, two searches that were at least as thorough as this one differed by over 0.05 eV in five (by up to 1.2 eV, or about 50%), and in a sixth only one of them found a minimum with the molecule whole. So a lower structure is missed in a few per cent or more. In 25 cases, 1.3 to 2 times the area moved the energy by 0.02 eV on average (1%), and 0.19 at most. On ten metallic faces two more held layers moved CO's and O's energies by 0.06 eV on average (2%), and by 0.13 at most.", "outcome": "No start stayed whole when DFT relaxed it, even one that began with no bond to the surface, so there is no value for the whole adsorbate. The rest is for the lowest product of those starts or of the same at other sites, which needn't be the lowest that there is.", "energy_of_that_product_eV": {"r²SCAN+rVV10": -2.05, "rev-vdW-DF2": -1.84, "vdW-DF2": -0.9, "RPBE": -1.03}, "agreement": "The 4 functionals agree on the sign. They span 1.15 eV, or 56% of r²SCAN+rVV10's value.", "in_r²SCAN+rVV10": {"geometry": {"about": "A bond here is a distance within 0.4 Å of the sum of two covalent radii, or 0.3 Å with H.", "binding": "It is split into GeH3 (bonded to the surface's Ru) and H (bonded to the surface's Ru). Within the adsorbate 1 Ge–H bond opened.", "bonds_to_the_surface": {"adsorbate Ge (which had bonds to 4 H) to surface Ru (which had 1 O among its neighbours)": {"ang": [2.5, 2.89], "bond_index_ICOBI": [0.54, 0.15]}, "adsorbate Ge (which had bonds to 4 H) to surface Ru": {"ang": [2.54], "bond_index_ICOBI": [0.34]}, "adsorbate H (which had bonds to 1 Ge) to surface Ru": {"ang": [1.71, 1.9], "bond_index_ICOBI": [0.33, 0.23]}, "adsorbate H (which had bonds to 1 Ge) to surface Ru (which had 1 O among its neighbours)": {"ang": [1.77, 2.0], "bond_index_ICOBI": [0.29, 0.16]}}, "height_of_its_lowest_Ge_over_the_outermost_O_ang": 1.01, "its_most_changed_bonds_free_and_adsorbed_ang": {"Ge–H": [[1.52, 1.801], [1.519, 1.53], [1.519, 1.53]]}, "largest_move_in_the_slab_but_for_H_ang": {"O": 0.2}, "shortest_distance_to_its_periodic_images_ang": 6.28}, "rVV10's_term_within_the_whole_eV": -0.37, "bader_charges_e": {"net_on_the_adsorbate's_atoms": -0.11, "at_its_closest_bonds_before_and_after": {"surface Ru": [-0.01, -0.02], "adsorbate Ge (which had bonds to 4 H)": [1.32, 0.96], "adsorbate H (which had bonds to 1 Ge)": [-0.33, -0.27], "surface Ru (which had 1 O among its neighbours)": [0.24, 0.2]}}, "dipole_of_the_free_adsorbate_debye": 0.0, "work_function_clean_and_covered_eV": [5.29, 5.06], "d_band_centre_of_the_clean_site_from_the_fermi_level_eV": {"Ru": -1.81}, "other_relaxed_structures": [{"binding": "It is split into GeH2 (bonded to the surface's Ru) and 2 × H (bonded to the surface's Ru). Within the adsorbate 2 Ge–H bonds opened.", "energy_from_the_same_zero_eV": -2.02}], "structure": {"about": "In Å, from the slab's nearest atom, with z along the outward normal.", "cell_ang": [[10.788, 0.0, 0.0], [-5.394, 9.343, 0.0], [0.0, 0.0, 24.0]], "adsorbate": ["Ge -0.98 0.86 2.17", "H -0.07 1.61 3.15", "H -2.61 3.23 1.13", "H -1.98 0.03 2.97", "H 0.16 -0.43 1.65"], "nearest_atoms_of_the_slab": ["Ru 0.00 0.00 0.00", "Ru -1.40 2.33 0.20", "Ru -2.70 4.71 -0.06", "Ru -4.01 2.30 0.03", "O -2.73 -1.60 1.14", "O 0.15 3.26 1.19", "Ru 1.27 -2.37 0.02", "O 2.70 -1.54 1.15", "O -5.44 3.15 1.16", "Ru -2.75 0.08 0.02", "Ru -1.28 -2.37 0.02", "Ru 2.69 0.11 0.02", "Ru -2.70 3.12 -2.08", "Ru -0.01 4.80 0.00", "Ru -5.40 4.78 0.02", "Ru 1.44 2.33 0.01", "Ru -0.01 -1.56 -2.07"]}}, "as_the_other_functionals_relaxed_it": {"rev-vdW-DF2": {"lattice_longer_by_percent": 0.5, "bond_from_its_Ge_to_Ru_ang": 2.52}, "vdW-DF2": {"lattice_longer_by_percent": 3.6, "bond_from_its_Ge_to_Ru_ang": 2.57}, "RPBE": {"lattice_longer_by_percent": 1.4, "bond_from_its_Ge_to_Ru_ang": 2.54}}, "orbital_levels_from_the_vacuum_eV": {"about": "An empty level within 1.2 eV of the vacuum is left out.", "r²SCAN+rVV10": {"free_adsorbate": {"highest_filled": -8.66}}}, "runs_below": "They are those on the slab with its adsorbate, and any that ran out of memory. The references' had like inputs, and are left out with their warnings. The first steps were stopped after six on purpose, which the DFT code can call a failure.", "run_times": ["relaxations with a learned potential, and not DFT (73 atoms): 36 s on one shared H100.", "search for poses with the learned potential PET-MAD-S 1.6.0 and D3 (73 atoms): 811 s on 16 vCPUs (AMD EPYC).", "r²SCAN+rVV10 first steps from several poses in the DFT code, 6 runs (73 atoms): 281 to 646 s each on 8 vCPUs (AMD EPYC).", "r²SCAN+rVV10 relaxation, 8 runs (73 atoms): 148 to 1,176 s each on 8 vCPUs (AMD EPYC, Intel Xeon).", "r²SCAN+rVV10 single point, 2 runs (73 atoms): 297 to 1,078 s each on 8 vCPUs (AMD EPYC, Intel Xeon).", "rev-vdW-DF2 relaxation (73 atoms): 149 s on 8 vCPUs (Intel Xeon).", "rev-vdW-DF2 single point (73 atoms): 75 s on 8 vCPUs (AMD EPYC).", "vdW-DF2 relaxation (73 atoms): 355 s on 8 vCPUs (Intel Xeon).", "vdW-DF2 single point (73 atoms): 145 s on 8 vCPUs (Intel Xeon).", "RPBE relaxation (73 atoms): 92 s on 8 vCPUs (AMD EPYC).", "RPBE single point (73 atoms): 67 s on 8 vCPUs (AMD EPYC)."]}